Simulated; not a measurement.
{"formula": "V2WGe6", "space_group": "C222", "property": "magnetic ground state among collinear orders", "method": {"name": "r²SCAN", "program": "dft", "known_error": "On metals of V to Ni other than oxides and halides in our tests, it told rightly whether a magnet has a net moment or is an antiferromagnet in 82 of 96, made strong magnets' net moments 14% too large on average, and gave moments to 13 of 22 that have no magnetic order. Its competing phases and elements may have used any of our builds. Put on one zero, their energies agreed within 0.13 meV per atom in nine of ten, but about one magnetic run in fifty ended in another state."}, "notes": ["The moments are spins alone, and a site's is that within a sphere whose radius is about 0.4 of its atom's shortest bond.", "The values with spin–orbit coupling rest on a further run, with no atom moved and the spins started along c. All the others leave it out.", "Plain r²SCAN's moments in the antiferromagnetic metals that we tested were about right where the measured ones are large, but 1 to 2 μB too high where those are about 2 μB or less. Plain r²SCAN also gives moments, small or large, to many metals that have no magnetic order."], "caution": "Some of these results are doubtful; see the notes after them.", "values": {"magnetic_order": "antiferromagnetic", "kind_of_order_is_decided_in_this_method": true, "net_moment_μB_per_formula_unit": 0.0, "site_moments_μB": {"V": [0.83, -0.83]}, "with_spin_orbit": {"sizes_of_spin_moments_μB": {"V": 0.82}}, "without_it_on_the_same_k_points": {"sizes_of_spin_moments_μB": {"V": 0.82}}, "list_of_orders": [{"order": "the ground state's order (spins opposed in none of the V–V pairs at 3.27 Å, all at 4.71 Å and none at 5.03 Å)", "energy_meV_per_magnetic_atom": -6.7}, {"order": "parallel spins", "energy_meV_per_magnetic_atom": 0}, {"order": "spins opposed in none of the V–V pairs at 3.27 Å, none at 4.71 Å and all at 5.03 Å", "energy_meV_per_magnetic_atom": 12.9}, {"order": "spins opposed in half of the V–V pairs at 3.27 Å, half at 4.71 Å and half at 5.03 Å", "energy_meV_per_magnetic_atom": 14.2}, {"order": "spins opposed in all of the V–V pairs at 3.27 Å, none at 4.71 Å and none at 5.03 Å (0.5 μB on V)", "energy_meV_per_magnetic_atom": 18.9}]}, "structure": {"cell": {"a": 4.82, "b": 8.317, "c": 6.615}, "sites": [["V", "4k", 0.25, 0.25, 0.6683], ["W", "2a", 0, 0, 0], ["Ge", "4g", 0, 0.3324, 0], ["Ge", "8l", 0.2438, 0.4162, 0.3364]], "relaxed_in": "r²SCAN", "starting_structure": "a calculated one from the Alexandria database"}, "ground_state": {"method": "r²SCAN", "program": "dft", "energy_above_hull_meV_per_atom": 114}, "notes_on_the_results": {"notes": ["By their coarse meshes of k-points, the list's energies can be several meV off.", "Spins are parallel out to 3.28 Å, and opposed in all of the V–V pairs at 4.72 Å and in 2/3 at 4.81 Å. The spins form alternating (010) layers, 4.2 Å apart.", "This is the lowest state found from ten collinear starts. The list's distances and energies, per V, are from rougher runs with fewer k-points, on the structure relaxed from parallel spins. With the two compared states relaxed and with the full k-points, this state lies 10.1 meV per V below parallel spins. The list leaves out further states, from +22 up."]}}